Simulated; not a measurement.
{"formula": "Sr5Zn2In", "space_group": "I4/mcm", "property": "orbital make-up of the electronic states", "method": {"name": "r²SCAN, with Löwdin's projections of the states", "program": "our DFT code", "known_error": "In our tests on 61 crystals, our DFT code and VASP agreed within 0.05 eV on a centre and 1 point on a share nine times in ten, but another choice of orbitals often changes a share by 10 to 60% of itself, and typically moves a centre by 0.1 eV, or by 0.3 for an early metal's d and 0.7 for a metal's p."}, "notes": ["Our DFT code projects the states on free atoms' orbitals, made orthogonal by Löwdin's method, and our own script averages over energy, so counts and shares are approximate.", "A shell's centre is the mean energy of the middle 80% of its filled states, over all its element's atoms, and its marks are the means around their 10% and 90% points. Its count includes its share of the bonds, so a formally empty shell has one too.", "In our tests against measurement (in arXiv:1505.05245 and arXiv:2007.11150), r²SCAN put the d states of Zn and Cd 1.6 to 3.2 eV too high.", "Energies are from the Fermi level, and states are counted down to −17 eV. A shell may have gaps between its marks, so its centre is a mean and needn't be a level. Weight in a distant band can pull a mark far out, and the centre too.", "Densities of states are of both spins, and are converged to about 5%, except beside narrow peaks and in dips. Those at the Fermi level are averaged over about 0.1 eV, so beside a steep edge they take in its tail.", "The rest of the states lies in shells that aren't named, such as most elements' outer s, or in no orbital, as between the atoms. Most metals' empty p shells aren't projected on, so their neighbours' counts and shares take in part of that weight.", "The empty d shell of Sr is projected on for the shares, and not for the counts.", "The d shell of Sr is wide enough to take in part of the neighbours' states, so its weight at the Fermi level can be too high.", "These states are calculated without spin–orbit coupling, which would split In 5p."], "caution": "The crystal's structure or ground state is in some doubt; see the notes after the results.", "structure": {"cell": {"a": 8.35, "c": 16.99}, "sites": [["Sr", "4c", 0, 0, 0], ["Sr", "16l", 0.1797, 0.6797, 0.1454], ["Zn", "8h", 0.3967, 0.8967, 0], ["In", "4a", 0, 0, 0.25]], "relaxed_in": "r²SCAN", "starting_structure": "a calculated one from the Alexandria database"}, "values": {"filled_shells": {"Zn 3d": {"electrons_per_atom": 10.0, "centre_eV": -7.24, "lower_mark_eV": -7.6, "upper_mark_eV": -7.0}, "In 5s": {"electrons_per_atom": 1.7, "centre_eV": -5.03, "lower_mark_eV": -5.5, "upper_mark_eV": -2.9}, "In 5p": {"electrons_per_atom": 3.8, "centre_eV": -0.86, "lower_mark_eV": -1.9, "upper_mark_eV": -0.2}}, "states_at_the_fermi_level_per_eV_per_atom": 0.62, "mean_states_per_eV_per_atom_in_ranges_from_the_fermi_level": {"−1.5 to 0 eV": 0.69, "−0.3 to 0 eV": 0.89, "0 to 0.3 eV": 0.78, "0 to 1.5 eV": 0.9}, "shares_at_the_fermi_level_percent": {"Sr 4d": 58, "In 5p": 12, "the rest": 29}, "states_at_the_fermi_level_per_eV_per_atom_of_its_element": {"Sr 4d": 0.58, "Zn 3d": 0.005, "In 5s": 0.01, "In 5p": 0.61}}, "ground_state": {"method": "r²SCAN", "program": "our DFT code", "energy_above_hull_meV_per_atom": 0, "magnetic_order": "ferromagnetic", "kind_of_order_is_decided_in_this_method": false}, "notes_on_the_results": {"notes": ["Within 1.5 eV of the Fermi level the density of states, per eV and atom and averaged over about 0.1 eV, is highest (1.33) at +1.40 eV. Within 1.5 eV of the Fermi level it is lowest (0.52) at −0.70 eV.", "The remaining notes are on the crystal's structure and ground state.", "The magnetic order is undecided, since no order with opposed spins was tried. DFT often gives a metal weak moments that the real one lacks, so this one's may not be real."]}, "run_times": {"this_property": ["Our DFT code, r²SCAN single point with density of states, 8 runs (16 atoms, 9×9×9 k-mesh for the density of states, spin-polarised): from 1.9 min to 3.6 min (both of those: 5×5×5 k-mesh) on 16 vCPUs, summing to 22 min.", "Of these, the runs added for the analysis of the shells (methods run: r²SCAN) used 3.0 vCPU-hours.", "Of these, the runs added for the analysis of the Fermi level (methods run: r²SCAN) used 3.0 vCPU-hours.", "A calculation may also rest on runs that weren't added for it."]}}